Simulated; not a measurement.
{"formula": "Ba2AgGa", "space_group": "R3m", "property": "one free layer's structure and bands, and the energy to peel it off the crystal", "method": {"name": "r²SCAN+rVV10", "program": "dft", "known_error": "In our tests its exfoliation energies lay within the wide scatter of measurements for three crystals and 35% under the one measurement for a fourth, and of gapless layers only graphene has been compared, whose work function it put 0.3 eV too low."}, "notes": ["The layer's values leave out spin–orbit coupling.", "The layer was relaxed with about 14 Å of vacuum between its images, keeping its symmetry, and wasn't tested for distortions or unstable vibrations. Its cell is converged to about 0.3% by its stress, with any steps made between relaxations in fixed cells.", "The space group and the ground state are the bulk crystal's, as are the sizes of the errors in the later notes, though their warnings about the method hold for the layer too."], "caution": "Some of these results are doubtful; see the notes after them.", "structure": {"free_layer": {"layer_group_in_its_standard_setting": "p-6m2", "cell": {"a": 4.745, "b": 4.745, "gamma": 120.0}, "columns": ["element", "x", "y", "height_Å"], "atoms": [["Ba", 0.0, 0.0, -2.023], ["Ba", 0.0, 0.0, 2.023], ["Ag", 0.3333, 0.6667, 0.0], ["Ga", 0.6667, 0.3333, 0.0]], "relaxed_in": "r²SCAN+rVV10"}, "bulk_crystal": {"cell": {"a": 4.729, "c": 24.636}, "sites": [["Ba", "3a", 0, 0, 0], ["Ba", "3a", 0, 0, 0.1685], ["Ag", "3a", 0, 0, 0.4175], ["Ga", "3a", 0, 0, 0.7509]], "relaxed_in": "r²SCAN+rVV10", "starting_structure": "a calculated one from the Alexandria database"}}, "values": {"exfoliation_energy_meV_per_Å2": 25.5, "exfoliation_energy_meV_per_atom": 123, "layer_band_gap_eV": 0.0, "layer_states_at_fermi_level_per_eV_per_atom": 0.17, "layer_band_overlap_eV": 0.28, "layer_work_function_eV": 2.4, "layer_magnetic_order": "none", "layer_thickness_between_outermost_nuclei_Å": 4.05, "layer_strain_when_freed_percent": 0.3, "layer_spacing_in_the_crystal_Å": 8.21, "shortest_contact_between_layers_Å": 4.89}, "ground_state": {"method": "r²SCAN+rVV10", "program": "dft", "energy_above_hull_meV_per_atom": 52, "magnetic_order": "ferromagnetic", "kind_of_order_is_decided_in_this_method": false}, "notes_on_the_results": {"notes": ["Those differ slightly, which adds to the error of any difference between the runs, and can by itself fail a check.", "The layer's bands overlap only slightly, and the method makes gaps too narrow, so the real layer may have one.", "The crystal's moments died in the free layer, and its values are without them. A run can lose moments even where they would lower its energy, so the layer may still be magnetic.", "The shortest contact between the crystal's layers is Ba–Ba, which may be partly a chemical bond, unlike those in the van der Waals crystals of our tests.", "The remaining notes are on the crystal's structure and ground state.", "The magnetic order is undecided, since no order with opposed spins was tried. DFT often gives a metal weak moments that the real one lacks, so this one's may not be real."]}, "run_times": {"this_property": ["r²SCAN+rVV10 single point, 2 runs (4 atoms, 1,152 k-points, spin-polarised): 80 s to 1.7 min each on 16 vCPUs (AMD EPYC).", "r²SCAN+rVV10 single point, 5 runs (4 atoms, 144 k-points, cell with vacuum): from 18 s to 85 s (spin-polarised) on 4 vCPUs (AMD EPYC), summing to 5.2 min.", "r²SCAN+rVV10 relaxation in a fixed cell, 3 runs (4 atoms, 144 k-points, cell with vacuum): from 44 s (3 steps) to 67 s (4 steps) on 4 vCPUs (AMD EPYC), summing to 2.7 min.", "r²SCAN+rVV10 single point with band energies, 3 runs (4 atoms, 144 k-points, cell with vacuum): from 29 s (bands at 54 k-points) to 34 s (bands at 78 k-points) on 4 vCPUs (AMD EPYC), summing to 94 s.", "r²SCAN+rVV10 single point with band energies (4 atoms, 144 k-points, bands at 218 k-points, cell with vacuum): 24 s on 16 vCPUs (AMD EPYC).", "Together these used 93 vCPU-minutes."]}}